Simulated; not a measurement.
{"formula": "C15H16O2S2", "space_group": "P-1", "property": "band gap", "method": {"name": "HSE06, without phonons or spin–orbit coupling, but for the values that name the coupling", "program": "dft", "known_error": "In our tests on crystals of molecules or rare-gas atoms, HSE06's gap was 2 to 4.6 eV narrower than our G₀W₀'s and 3.8 narrower than one measured band gap, though 0.3 above one edge of absorption."}, "notes": ["HSE06's band edges were sought on its k-mesh, at points where the ground state's bands lie at or near their edges, and where its own levels pointed to a narrower gap. So a place that symmetry doesn't fix is usually taken from those bands, and is only rough.", "Coordinates of k are in the reciprocal axes of the conventional cell."], "structure": {"cell": {"a": 7.431, "b": 9.65, "c": 10.456, "alpha": 72.91, "beta": 70.11, "gamma": 74.57}, "sites": [["C", "2i", -0.012, 0.326, 0.0911], ["C", "2i", 0.247, 0.0804, 0.4115], ["C", "2i", 0.2438, 0.3979, 0.4702], ["C", "2i", 0.2455, 0.4893, 0.5474], ["C", "2i", 0.2418, 0.649, 0.5162], ["C", "2i", 0.249, 0.2505, 0.5595], ["C", "2i", 0.2521, 0.1093, 0.5434], ["C", "2i", 0.2528, 0.1272, 0.9466], ["C", "2i", 0.2526, 0.2688, 0.687], ["C", "2i", 0.2542, 0.8848, 0.1399], ["C", "2i", 0.2554, 0.153, 0.8031], ["C", "2i", 0.2589, -0.0089, 0.6575], ["C", "2i", 0.2577, 0.9791, 1.0003], ["C", "2i", 0.2597, 0.0157, 0.7815], ["C", "2i", 0.4851, 0.409, 0.2037], ["H", "2i", 0.0319, 0.585, 0.8581], ["H", "2i", 0.0701, 0.6317, 0.9986], ["H", "2i", 0.0866, 0.761, 0.8357], ["H", "2i", 0.0971, 0.0932, 0.4091], ["H", "2i", 0.1221, 0.8369, 0.1863], ["H", "2i", 0.1158, 0.7008, 0.5889], ["H", "2i", 0.2317, 0.6981, 0.4103], ["H", "2i", 0.2654, 0.881, 0.6477], ["H", "2i", 0.259, 0.9505, 0.2069], ["H", "2i", 0.3189, 0.9672, 0.4047], ["H", "2i", 0.3171, 0.1546, 0.3178], ["H", "2i", 0.3781, 0.7929, 0.1348], ["H", "2i", 0.3735, 0.6705, 0.5258], ["H", "2i", 0.427, 0.521, 0.7893], ["H", "2i", 0.4907, 0.423, 0.0953], ["H", "2i", 0.4611, 0.7069, 0.7567], ["O", "2i", 0.2511, 0.4126, 0.6798], ["O", "2i", 0.263, 0.9099, 0.9016], ["S", "2i", 0.2314, 0.4593, 0.2978], ["S", "2i", 0.2474, 0.2552, 0.037]], "relaxed_in": "r²SCAN+rVV10", "starting_structure": "a measured one from the Crystallography Open Database"}, "values": {"band_gap_eV": 4.13, "gap_type": "indirect", "valence_top_at": "zone-boundary point k = (0.5, 0.5, 0)", "conduction_bottom_at": "near k = (−0.16, 0.1, 0.01)", "least_direct_gap_eV": 4.19, "least_direct_gap_at": "zone-boundary point k = (0.5, 0.5, 0.5)", "band_gap_with_spin_orbit_eV": 4.13}, "ground_state": {"method": "r²SCAN+rVV10", "program": "dft", "energy_above_hull_meV_per_atom": 165, "band_gap_eV": 3.42, "magnetic_order": "none"}, "notes_on_the_results": {"notes": ["Spin–orbit coupling doesn't change the gap in r²SCAN on this structure, and so is taken not to change HSE06's.", "The remaining notes are on the crystal's structure and ground state.", "Its volume ends 9% smaller than in the measured structure from which it began. The calculation leaves out thermal and zero-point expansion."]}, "run_times": {"this_property": ["HSE06 single point with band energies (70 atoms, 12 k-points, bands at 8 k-points): 46 s on 32 vCPUs (Intel Xeon).", "r²SCAN single point, 2 runs (70 atoms): 16 s (18 k-points) and 41 s (72 k-points) on 16 vCPUs (Intel Xeon).", "r²SCAN single point with band energies, 3 runs (70 atoms, 18 k-points): from 30 s (bands at 30 k-points) to 36 s (bands at 61 k-points) on 16 vCPUs (Intel Xeon), summing to 99 s.", "r²SCAN+SOC single point with band energies (70 atoms, 18 k-points, with a search for the band edges over many further k-points): 21 s on 16 vCPUs (AMD EPYC).", "Together these used 72 vCPU-minutes.", "Of these, the runs added for a study of the band edges with spin–orbit coupling (methods run: r²SCAN, r²SCAN+SOC) used 47 vCPU-minutes.", "A calculation may also rest on runs that weren't added for it."]}}